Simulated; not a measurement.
{"material": "CoAl on AlGaN₂(000-1)", "family": "contacts to nitride semiconductors", "design": {"semiconductor": "AlGaN2", "face": "(000-1)", "contact": "CoAl"}, "name": "CoAl on AlGaN₂(000-1)", "semiconductor": "AlGaN2", "semiconductor_face": "(000-1)", "contact": "CoAl", "contact_structure": "CsCl type", "contact_space_group": "Pm-3m", "spin": "none, so any magnetic order is left out", "terminating_element": null, "segregated_element": null, "method": "Periodic cells of alternating semiconductor and contact, each with two interfaces and its own orientation of the contact, which takes the strain. The learned potential PET-MAD chose each cell's endings and arrangement. Our DFT code then relaxed all but the semiconductor's middle in r²SCAN (PAW, 480 eV). A barrier joins r²SCAN's Fermi level to the bulk's HSE06 band edges through the electrostatic potential in that middle, with spin–orbit coupling in the valence edge. It is the named face's, and the interface energy is the mean of that face's and the opposite one's. The interface energy is against the bulk semiconductor and the strained contact, whose strain energy is the learned potential's, at the chemical potentials given, which are in the middle of any range that is left free, and against the pure element for any added atoms. That with no reservoir has each cell at the potentials that favour it least, of those that the two crystals allow with the difference between the two mixed elements held as given. A relaxation has settled once its forces are under 0.12 eV/Å and the next step promises under 0.03 eV, or once they are under 0.35 eV/Å and two steps have gained under 0.03 eV.", "check_against_measurements": {"summary": "This method failed its comparison with measurements on such contacts. Against published electron barriers of 13 contacts on GaN and AlN, it was 1.16 eV off (root mean square), though studies of n-type and p-type layers differ by more than that among themselves. Within one study, the difference between two contacts was 1.00 eV off, which is worse than the 0.42 eV of predicting none. AlGaN₂, BN, most compounds and interface energies are unchecked. That comparison came before the search was made to favour stoichiometric faces, and a rerun of most of its cases was still worse than predicting none. The calculated gaps of GaN and AlN are 3.15 and 5.61 eV, against a measured 3.43 (Liu et al., MRS Proceedings) and 6.02 (Physical Review B 82, 075208, 2010). So these values are this method's, and aren't known to be a real contact's.", "properties": {}}, "notes": ["across this face the ordered alloy is a stack of pure planes, and each face is tried with only three of its four endings, so which parent compound's layer the contact meets, and a surplus of up to a plane, needn't be a preference", "on this polar face the barrier is rough, as the potential's slope in the semiconductor's middle is followed in a straight line to the face", "every interface is clean and at 0 K; the search lets the outer 3 to 4 Å of each crystal mix, which for a reactive metal can take up most or all of the contact, as that may be only 11 Å thick", "the search is short and can miss the lowest arrangement, and the barriers have no image lowering or band bending", "the k-mesh is shifted to leave out the zone's centre, so states at a band's very edge aren't sampled; a negative barrier means that the Fermi level lies in the band, and its size is rough", "VASP supplied the band edges' small steps from the k-mesh to the true extrema, and the spin–orbit shift", "the two mixed elements' chemical potentials differ as the energies of formation of AlN and GaN do, or as nearly as the contact allows", "in choosing the cells, any more or less N than a stoichiometric face has was priced at whichever end of the semiconductor's range of chemical potentials favours it least", "AlGaN₂ is an ordered crystal, which stands for the alloy with equal parts", "the search could add or remove outer atoms, so the element that meets the contact needn't be the one that usually ends this face"], "electron_barrier_eV": 1.37, "hole_barrier_eV": 2.82, "hse06_band_gap_eV": 4.18, "interface_energy_J_per_m2": 1.81, "interface_energy_with_no_reservoir_J_per_m2": 1.81, "values_are": "means over the cells", "cells_without_a_result": 0, "barrier_standard_error_eV": 0.16, "barrier_standard_error_is": "from the 0.27 eV by which such a contact's cells usually scatter", "chemical_potentials_against_the_elements_eV": {"Al": -1.08, "Ga": 0.0, "N": -1.73, "Co": 0.0}, "cells": [{"contact_face": "(100)", "contact_strains_percent": [-2.5, -3.5], "area_angstrom2": 60.0, "formula": "Al74Co37Ga28N63", "electron_barrier_eV": 1.43, "hole_barrier_eV": 2.76, "interface_energy_J_per_m2": 1.8, "rough_electron_barrier_at_the_opposite_face_eV": 0.55, "k_mesh": [6, 2, 1], "largest_force_eV_per_angstrom": 0.102, "relaxation_settled": true, "thickest_mixed_layer_angstrom": 0.0, "contact_atoms": 76, "contact_atoms_over_3.6_angstrom_from_the_semiconductors": 56, "structure_from_the_learned_potential": {"lattice_angstrom": [[4.718, 2.724, 0.0], [-7.864, 8.172, 0.0], [-0.029, -2.516, 37.466]], "species": ["Co", "Co", "Co", "Co", "Co", "Co", "Co", "Co", "Al", "Al", "Al", "Al", "Al", "Al", "Al", "Al", "Co", "Co", "Co", "Co", "Co", "Al", "Al", "Al", "Al", "Al", "N", "N", "N", "N", "N", "N", "N", "Al", "Al", "Ga", "Ga", "N", "N", "Ga", "Ga", "Ga", "N", "N", "N", "N", "N", "Ga", "Ga", "Al", "Al", "Al", "Al", "Al", "Al", "Al", "N", "N", "N", "N", "N", "N", "N", "Ga", "Ga", "Ga", "Ga", "Ga", "Ga", "Ga", "N", "N", "N", "N", "N", "N", "N", "Al", "Al", "Al", "Al", "Al", "Al", "Al", "N", "N", "N", "N", "N", "N", "N", "Ga", "Ga", "Ga", "Ga", "Ga", "Ga", "Ga", "N", "N", "N", "N", "N", "N", "N", "Al", "Al", "Al", "Al", "Al", "Al", "Al", "N", "N", "N", "N", "N", "N", "N", "Ga", "Ga", "Ga", "Ga", "Ga", "Ga", "Ga", "N", "N", "N", "N", "N", "N", "N", "Al", "Al", "Al", "Al", "Al", "Al", "Al", "N", "N", "N", "N", "N", "N", "N", "Al", "Al", "Al", "Al", "Al", "Al", "Al", "Co", "Co", "Co", "Co", "Co", "Co", "Co", "Co", "Al", "Al", "Al", "Al", "Al", "Al", "Al", "Al", "Co", "Co", "Co", "Co", "Co", "Co", "Co", "Co", "Al", "Al", "Al", "Al", "Al", "Al", "Al", "Al", "Co", "Co", "Co", "Co", "Co", "Co", "Co", "Co", "Al", "Al", "Al", "Al", "Al", "Al", "Al", "Al"], "cartesian_positions_angstrom": [[0.466, 2.595, -14.894], [-2.238, 7.281, -14.891], [-6.023, 8.349, -14.876], [-3.645, 9.679, -14.875], [2.833, 3.926, -14.842], [-0.874, 4.945, -14.845], [-4.621, 5.941, -14.84], [-3.242, 3.578, -14.819], [-0.025, 0.712, -13.456], [-4.116, 7.797, -13.455], [2.279, 2.073, -13.412], [-1.785, 9.113, -13.408], [-1.337, 3.094, -13.378], [-2.709, 5.47, -13.377], [0.966, 4.432, -13.335], [-0.398, 6.795, -13.334], [2.903, 3.889, -12.057], [-4.615, 6.018, -12.056], [-6.072, 8.36, -12.156], [-3.664, 9.633, -12.158], [-3.194, 3.603, -12.015], [-1.592, 8.178, -10.538], [1.57, 2.7, -10.54], [0.001, 5.446, -10.462], [-3.064, 5.435, -10.416], [-1.541, 2.796, -10.416], [-3.129, 9.11, -9.942], [-6.254, 9.075, -9.944], [3.128, 3.68, -9.921], [-4.682, 6.314, -9.922], [-1.552, 6.375, -9.898], [0.029, 3.637, -9.898], [-3.133, 3.636, -9.876], [-4.639, 8.123, -10.414], [-0.002, 0.088, -10.411], [0.009, 3.632, -7.915], [-1.566, 6.36, -7.914], [-4.712, 8.158, -7.308], [-3.153, 10.906, -7.307], [-3.148, 3.628, -7.866], [-4.713, 6.329, -7.9], [3.125, 3.646, -7.9], [-3.136, 5.448, -7.28], [-1.566, 2.728, -7.279], [-0.003, 5.444, -7.277], [-1.58, 8.176, -7.292], [1.574, 2.712, -7.292], [-6.281, 9.073, -7.911], [-3.145, 9.088, -7.911], [-4.716, 8.168, -5.374], [-3.141, 5.45, -5.362], [-1.573, 8.172, -5.368], [-1.568, 2.724, -5.362], [0.0, 5.446, -5.362], [-0.0, 0.001, -5.374], [1.574, 2.721, -5.368], [-6.289, 9.075, -4.833], [-4.718, 6.355, -4.829], [-3.148, 9.08, -4.834], [-3.143, 3.632, -4.826], [-1.572, 6.358, -4.823], [3.146, 3.629, -4.829], [0.003, 3.629, -4.823], [-6.291, 9.08, -2.846], [-4.718, 6.356, -2.846], [-3.145, 9.08, -2.846], [-3.145, 3.632, -2.846], [-1.573, 6.356, -2.846], [3.145, 3.632, -2.846], [0.0, 3.632, -2.846], [-4.718, 8.172, -2.178], [-3.145, 5.448, -2.178], [-1.573, 8.172, -2.178], [-1.573, 2.724, -2.178], [0.0, 5.448, -2.178], [0.0, 0.0, -2.178], [1.573, 2.724, -2.178], [-4.718, 8.172, -0.286], [-3.145, 5.448, -0.286], [-1.573, 8.172, -0.286], [-1.573, 2.724, -0.286], [0.0, 5.448, -0.286], [0.0, 0.0, -0.286], [1.573, 2.724, -0.286], [-6.291, 9.08, 0.286], [-4.718, 6.356, 0.286], [-3.145, 9.08, 0.286], [-3.145, 3.632, 0.286], [-1.573, 6.356, 0.286], [3.145, 3.632, 0.286], [0.0, 3.632, 0.286], [-6.291, 9.08, 2.252], [-4.718, 6.356, 2.252], [-3.145, 9.08, 2.252], [-3.145, 3.632, 2.252], [-1.573, 6.356, 2.252], [3.145, 3.632, 2.252], [0.0, 3.632, 2.252], [-4.718, 8.172, 2.919], [-3.145, 5.448, 2.919], [-1.573, 8.172, 2.919], [-1.573, 2.724, 2.919], [0.0, 5.448, 2.919], [0.0, 0.0, 2.919], [1.573, 2.724, 2.919], [-4.718, 8.172, 4.808], [-3.147, 5.451, 4.806], [-1.573, 8.176, 4.81], [-1.57, 2.723, 4.802], [0.001, 5.45, 4.802], [0.004, -0.003, 4.81], [1.575, 2.721, 4.806], [-6.288, 9.078, 5.405], [-4.719, 6.359, 5.405], [-3.151, 9.077, 5.404], [-3.143, 3.632, 5.382], [-1.574, 6.359, 5.386], [3.148, 3.629, 5.386], [0.001, 3.634, 5.382], [-3.137, 3.628, 7.327], [-0.0, 3.643, 7.327], [-1.576, 6.368, 7.332], [3.152, 3.626, 7.332], [-3.161, 9.072, 7.361], [-4.719, 6.363, 7.363], [-6.286, 9.078, 7.363], [-1.562, 2.716, 8.003], [-0.003, 5.464, 8.003], [-3.136, 5.438, 8.014], [1.567, 2.739, 8.015], [-3.145, 10.89, 8.029], [-1.579, 8.178, 8.029], [-4.729, 8.168, 8.093], [-1.54, 2.7, 9.873], [-0.007, 5.492, 9.874], [-3.108, 5.409, 9.884], [1.555, 2.78, 9.884], [-7.858, 8.165, 9.904], [-1.577, 8.184, 9.904], [-4.736, 8.164, 10.003], [-3.108, 3.568, 10.494], [-0.04, 3.7, 10.494], [3.159, 3.606, 10.504], [-1.59, 6.384, 10.504], [-4.682, 6.281, 10.529], [1.524, 0.98, 10.529], [-3.146, 9.082, 10.546], [-0.313, 4.074, 12.382], [-2.922, 3.145, 12.383], [1.231, 1.409, 12.378], [-4.458, 5.813, 12.379], [-1.764, 6.599, 12.422], [3.258, 3.349, 12.42], [-3.157, 9.076, 12.466], [0.046, 6.169, 13.871], [-2.296, 4.82, 13.871], [1.451, 3.777, 13.87], [-0.927, 2.408, 13.871], [-3.622, 7.213, 13.973], [-5.001, 9.601, 13.972], [-1.355, 8.516, 13.978], [-7.456, 8.189, 13.976], [-5.539, 7.698, 15.315], [-0.432, 4.294, 15.327], [-2.791, 2.931, 15.327], [0.946, 1.914, 15.34], [-4.162, 5.312, 15.344], [-1.801, 6.665, 15.385], [3.298, 3.282, 15.38], [-3.181, 9.059, 15.427], [-1.304, 8.549, 16.852], [-7.401, 8.215, 16.844], [-0.922, 2.428, 16.819], [-2.297, 4.796, 16.824], [-3.679, 7.179, 16.854], [-5.058, 9.569, 16.848], [1.432, 3.787, 16.824], [0.068, 6.161, 16.828], [-1.804, 6.672, 18.271], [-3.182, 9.06, 18.277], [3.305, 3.275, 18.261], [-2.787, 2.929, 18.26], [-4.162, 5.307, 18.274], [-5.542, 7.698, 18.279], [0.943, 1.915, 18.264], [-0.43, 4.294, 18.26], [-1.314, 8.545, 19.727], [-7.412, 8.216, 19.706], [-0.92, 2.422, 19.698], [-2.292, 4.796, 19.704], [-3.674, 7.184, 19.727], [-5.053, 9.577, 19.723], [1.44, 3.785, 19.716], [0.066, 6.157, 19.721], [-1.802, 6.666, 21.162], [-3.191, 9.066, 21.158], [3.299, 3.285, 21.16], [-2.78, 2.919, 21.161], [-4.162, 5.301, 21.159], [-5.547, 7.704, 21.162], [0.945, 1.925, 21.158], [-0.417, 4.284, 21.159]]}, "structure_relaxed_in_r2scan": {"lattice_angstrom": [[4.718, 2.724, 0.0], [-7.864, 8.172, 0.0], [-0.016, -2.51, 37.488]], "species": ["Co", "Co", "Co", "Co", "Co", "Co", "Co", "Co", "Al", "Al", "Al", "Al", "Al", "Al", "Al", "Al", "Co", "Co", "Co", "Co", "Co", "Al", "Al", "Al", "Al", "Al", "N", "N", "N", "N", "N", "N", "N", "Al", "Al", "Ga", "Ga", "N", "N", "Ga", "Ga", "Ga", "N", "N", "N", "N", "N", "Ga", "Ga", "Al", "Al", "Al", "Al", "Al", "Al", "Al", "N", "N", "N", "N", "N", "N", "N", "Ga", "Ga", "Ga", "Ga", "Ga", "Ga", "Ga", "N", "N", "N", "N", "N", "N", "N", "Al", "Al", "Al", "Al", "Al", "Al", "Al", "N", "N", "N", "N", "N", "N", "N", "Ga", "Ga", "Ga", "Ga", "Ga", "Ga", "Ga", "N", "N", "N", "N", "N", "N", "N", "Al", "Al", "Al", "Al", "Al", "Al", "Al", "N", "N", "N", "N", "N", "N", "N", "Ga", "Ga", "Ga", "Ga", "Ga", "Ga", "Ga", "N", "N", "N", "N", "N", "N", "N", "Al", "Al", "Al", "Al", "Al", "Al", "Al", "N", "N", "N", "N", "N", "N", "N", "Al", "Al", "Al", "Al", "Al", "Al", "Al", "Co", "Co", "Co", "Co", "Co", "Co", "Co", "Co", "Al", "Al", "Al", "Al", "Al", "Al", "Al", "Al", "Co", "Co", "Co", "Co", "Co", "Co", "Co", "Co", "Al", "Al", "Al", "Al", "Al", "Al", "Al", "Al", "Co", "Co", "Co", "Co", "Co", "Co", "Co", "Co", "Al", "Al", "Al", "Al", "Al", "Al", "Al", "Al"], "cartesian_positions_angstrom": [[0.451, 2.594, -14.934], [-2.25, 7.276, -14.933], [-6.032, 8.341, -14.924], [-3.659, 9.681, -14.925], [2.818, 3.92, -14.891], [-0.89, 4.941, -14.896], [-4.637, 5.938, -14.89], [-3.257, 3.574, -14.87], [-0.032, 0.695, -13.496], [-4.136, 7.804, -13.497], [2.27, 2.065, -13.445], [-1.801, 9.115, -13.437], [-1.361, 3.076, -13.424], [-2.739, 5.463, -13.423], [0.962, 4.432, -13.373], [-0.403, 6.8, -13.374], [2.903, 3.877, -12.061], [-4.628, 6.032, -12.059], [-6.081, 8.35, -12.169], [-3.688, 9.637, -12.173], [-3.202, 3.603, -12.033], [-1.601, 8.182, -10.581], [1.568, 2.692, -10.583], [0.006, 5.448, -10.512], [-3.058, 5.444, -10.459], [-1.535, 2.803, -10.458], [-3.131, 9.094, -9.899], [-6.271, 9.082, -9.902], [3.133, 3.683, -9.909], [-4.679, 6.32, -9.908], [-1.546, 6.377, -9.892], [0.032, 3.641, -9.892], [-3.126, 3.644, -9.874], [-4.654, 8.129, -10.432], [-0.008, 0.073, -10.432], [0.009, 3.634, -7.942], [-1.565, 6.362, -7.942], [-4.717, 8.158, -7.29], [-3.157, 10.904, -7.291], [-3.146, 3.632, -7.911], [-4.714, 6.332, -7.936], [3.127, 3.648, -7.936], [-3.138, 5.449, -7.272], [-1.568, 2.73, -7.273], [0.002, 5.448, -7.271], [-1.574, 8.176, -7.276], [1.576, 2.72, -7.277], [-6.288, 9.079, -7.928], [-3.144, 9.082, -7.926], [-4.718, 8.168, -5.383], [-3.143, 5.449, -5.374], [-1.572, 8.172, -5.376], [-1.57, 2.725, -5.375], [0.001, 5.448, -5.375], [-0.004, 0.002, -5.383], [1.574, 2.724, -5.377], [-6.291, 9.077, -4.818], [-4.718, 6.356, -4.812], [-3.148, 9.081, -4.818], [-3.144, 3.633, -4.811], [-1.572, 6.358, -4.811], [3.146, 3.632, -4.813], [0.002, 3.632, -4.811], [-6.291, 9.08, -2.846], [-4.718, 6.356, -2.846], [-3.145, 9.08, -2.846], [-3.145, 3.632, -2.846], [-1.573, 6.356, -2.846], [3.145, 3.632, -2.846], [0.0, 3.632, -2.846], [-4.718, 8.172, -2.178], [-3.145, 5.448, -2.178], [-1.573, 8.172, -2.178], [-1.573, 2.724, -2.178], [0.0, 5.448, -2.178], [0.0, 0.0, -2.178], [1.573, 2.724, -2.178], [-4.718, 8.172, -0.286], [-3.145, 5.448, -0.286], [-1.573, 8.172, -0.286], [-1.573, 2.724, -0.286], [0.0, 5.448, -0.286], [0.0, 0.0, -0.286], [1.573, 2.724, -0.286], [-6.291, 9.08, 0.286], [-4.718, 6.356, 0.286], [-3.145, 9.08, 0.286], [-3.145, 3.632, 0.286], [-1.573, 6.356, 0.286], [3.145, 3.632, 0.286], [0.0, 3.632, 0.286], [-6.291, 9.08, 2.252], [-4.718, 6.356, 2.252], [-3.145, 9.08, 2.252], [-3.145, 3.632, 2.252], [-1.573, 6.356, 2.252], [3.145, 3.632, 2.252], [0.0, 3.632, 2.252], [-4.718, 8.172, 2.919], [-3.145, 5.448, 2.919], [-1.573, 8.172, 2.919], [-1.573, 2.724, 2.919], [0.0, 5.448, 2.919], [0.0, 0.0, 2.919], [1.573, 2.724, 2.919], [-4.718, 8.172, 4.817], [-3.146, 5.452, 4.815], [-1.573, 8.177, 4.819], [-1.569, 2.724, 4.81], [0.001, 5.451, 4.81], [0.004, -0.002, 4.82], [1.575, 2.722, 4.815], [-6.287, 9.079, 5.399], [-4.717, 6.36, 5.399], [-3.15, 9.078, 5.399], [-3.141, 3.633, 5.376], [-1.572, 6.36, 5.38], [3.149, 3.63, 5.38], [0.002, 3.636, 5.376], [-3.133, 3.628, 7.334], [0.002, 3.645, 7.334], [-1.573, 6.369, 7.34], [3.156, 3.626, 7.34], [-3.158, 9.073, 7.372], [-4.715, 6.364, 7.372], [-6.283, 9.079, 7.372], [-1.557, 2.716, 7.988], [0.001, 5.466, 7.988], [-3.132, 5.437, 8.0], [1.57, 2.742, 8.0], [-3.14, 10.891, 8.013], [-1.574, 8.179, 8.013], [-4.726, 8.168, 8.079], [-1.536, 2.699, 9.876], [-0.003, 5.494, 9.875], [-3.101, 5.408, 9.887], [1.56, 2.784, 9.887], [-7.855, 8.166, 9.906], [-1.573, 8.183, 9.906], [-4.73, 8.165, 10.012], [-3.102, 3.565, 10.471], [-0.036, 3.704, 10.471], [3.164, 3.606, 10.479], [-1.586, 6.386, 10.48], [-4.676, 6.28, 10.51], [1.528, 0.983, 10.508], [-3.136, 9.085, 10.52], [-0.304, 4.067, 12.364], [-2.921, 3.151, 12.365], [1.238, 1.4, 12.366], [-4.458, 5.817, 12.368], [-1.757, 6.596, 12.399], [3.26, 3.354, 12.4], [-3.143, 9.084, 12.443], [0.045, 6.169, 13.833], [-2.3, 4.824, 13.833], [1.454, 3.772, 13.832], [-0.929, 2.406, 13.833], [-3.622, 7.23, 13.931], [-4.988, 9.595, 13.93], [-1.365, 8.519, 13.936], [-7.46, 8.18, 13.935], [-5.54, 7.699, 15.277], [-0.429, 4.29, 15.278], [-2.792, 2.934, 15.278], [0.952, 1.904, 15.288], [-4.167, 5.323, 15.29], [-1.802, 6.666, 15.336], [3.299, 3.281, 15.334], [-3.179, 9.062, 15.386], [-1.304, 8.548, 16.808], [-7.402, 8.217, 16.801], [-0.92, 2.428, 16.772], [-2.299, 4.799, 16.773], [-3.679, 7.182, 16.809], [-5.057, 9.571, 16.808], [1.432, 3.787, 16.776], [0.067, 6.163, 16.777], [-1.805, 6.673, 18.229], [-3.181, 9.062, 18.238], [3.306, 3.276, 18.222], [-2.786, 2.931, 18.216], [-4.16, 5.309, 18.231], [-5.542, 7.699, 18.238], [0.944, 1.916, 18.225], [-0.431, 4.296, 18.216], [-1.314, 8.545, 19.688], [-7.412, 8.216, 19.672], [-0.921, 2.425, 19.666], [-2.293, 4.799, 19.666], [-3.674, 7.186, 19.688], [-5.052, 9.578, 19.689], [1.44, 3.788, 19.677], [0.065, 6.161, 19.683], [-1.806, 6.667, 21.133], [-3.188, 9.069, 21.13], [3.3, 3.284, 21.128], [-2.782, 2.924, 21.128], [-4.159, 5.305, 21.13], [-5.548, 7.703, 21.133], [0.945, 1.925, 21.126], [-0.419, 4.288, 21.126]]}}, {"contact_face": "(100)", "contact_strains_percent": [1.1, -5.6], "area_angstrom2": 68.5, "formula": "Al84Co42Ga32N72", "electron_barrier_eV": 1.4, "hole_barrier_eV": 2.79, "interface_energy_J_per_m2": 1.77, "rough_electron_barrier_at_the_opposite_face_eV": 0.59, "k_mesh": [4, 4, 1], "largest_force_eV_per_angstrom": 0.1, "relaxation_settled": true, "thickest_mixed_layer_angstrom": 0.0, "contact_atoms": 86, "contact_atoms_over_3.6_angstrom_from_the_semiconductors": 63, "structure_from_the_learned_potential": {"lattice_angstrom": [[-3.145, 5.448, 0.0], [-7.864, -8.172, 0.0], [-1.048, -4.336, 37.434]], "species": ["Co", "Co", "Co", "Co", "Co", "Co", "Co", "Co", "Co", "Al", "Al", "Al", "Al", "Al", "Al", "Al", "Al", "Al", "Co", "Co", "Co", "Co", "Co", "Co", "Al", "Al", "Al", "Al", "Al", "Al", "Al", "N", "N", "N", "N", "N", "N", "N", "N", "Al", "Ga", "Ga", "Ga", "Ga", "Ga", "Ga", "Ga", "N", "N", "N", "N", "N", "N", "N", "N", "Ga", "Al", "Al", "Al", "Al", "Al", "Al", "Al", "Al", "N", "N", "N", "N", "N", "N", "N", "N", "Ga", "Ga", "Ga", "Ga", "Ga", "Ga", "Ga", "Ga", "N", "N", "N", "N", "N", "N", "N", "N", "Al", "Al", "Al", "Al", "Al", "Al", "Al", "Al", "N", "N", "N", "N", "N", "N", "N", "N", "Ga", "Ga", "Ga", "Ga", "Ga", "Ga", "Ga", "Ga", "N", "N", "N", "N", "N", "N", "N", "N", "Al", "Al", "Al", "Al", "Al", "Al", "Al", "Al", "N", "N", "N", "N", "N", "N", "N", "N", "Ga", "Ga", "Ga", "Ga", "Ga", "Ga", "Ga", "Ga", "N", "N", "N", "N", "N", "N", "N", "N", "Al", "Al", "Al", "Al", "Al", "Al", "Al", "Al", "N", "N", "N", "N", "N", "N", "N", "N", "Al", "Al", "Al", "Al", "Al", "Al", "Al", "Al", "Co", "Co", "Co", "Co", "Co", "Co", "Co", "Co", "Co", "Al", "Al", "Al", "Al", "Al", "Al", "Al", "Al", "Al", "Co", "Co", "Co", "Co", "Co", "Co", "Co", "Co", "Co", "Al", "Al", "Al", "Al", "Al", "Al", "Al", "Al", "Al", "Co", "Co", "Co", "Co", "Co", "Co", "Co", "Co", "Co", "Al", "Al", "Al", "Al", "Al", "Al", "Al", "Al", "Al"], "cartesian_positions_angstrom": [[-5.19, -0.182, -14.91], [-10.302, -3.582, -14.883], [-4.302, -4.166, -14.863], [-6.605, -2.624, -14.867], [-8.027, -5.065, -14.855], [-2.918, -1.723, -14.839], [-8.871, -1.162, -14.855], [-3.821, 2.209, -14.852], [-1.549, 0.691, -14.829], [-6.167, -4.624, -13.482], [-4.743, -2.165, -13.471], [-7.583, -7.07, -13.396], [-3.433, 0.232, -13.395], [-8.515, -3.16, -13.377], [-6.938, -0.627, -13.383], [-2.034, 2.663, -13.373], [-4.222, 4.201, -13.337], [-5.601, 1.774, -13.338], [-6.552, -2.598, -12.171], [-8.854, -1.205, -12.154], [-4.403, -4.182, -12.102], [-2.966, -1.726, -12.042], [-7.958, -5.049, -12.082], [-1.603, 0.755, -12.043], [-6.302, -0.018, -10.566], [-7.841, -8.165, -10.523], [-1.662, 2.685, -10.445], [-3.194, 0.028, -10.429], [-4.716, -2.642, -10.427], [-7.962, -2.777, -10.419], [-6.268, -5.324, -10.38], [-3.138, -1.783, -9.902], [-6.335, -1.824, -9.962], [-9.451, -1.769, -9.939], [-1.588, 0.883, -9.906], [-4.675, -4.475, -9.903], [-7.932, -4.575, -9.893], [-4.746, 0.901, -9.906], [-3.161, 3.643, -9.907], [-4.712, 2.707, -10.467], [-4.727, 0.902, -7.923], [-6.299, -1.826, -7.925], [-1.571, 0.893, -7.892], [-4.685, -4.522, -7.898], [-3.149, 3.633, -7.92], [-9.432, -1.805, -7.91], [-7.882, -4.564, -7.877], [-4.714, 2.718, -7.285], [-6.275, -5.436, -7.304], [-7.869, -2.735, -7.302], [-4.717, -2.709, -7.292], [-7.852, -8.17, -7.293], [-6.288, -0.017, -7.288], [-1.587, 2.71, -7.279], [-3.15, 0.004, -7.282], [-3.131, -1.809, -7.882], [-7.862, -2.726, -5.372], [-6.288, -0.004, -5.368], [-4.716, 2.72, -5.366], [-6.285, -5.446, -5.372], [-4.717, -2.721, -5.367], [-3.146, 0.001, -5.363], [-9.441, -5.452, -5.362], [0.005, -0.001, -5.368], [-9.432, -1.814, -4.832], [-4.716, -4.54, -4.831], [-3.145, -1.817, -4.827], [-7.862, -4.543, -4.834], [-6.293, -1.82, -4.827], [-4.719, 0.904, -4.823], [-3.147, 3.632, -4.824], [-1.57, 0.903, -4.825], [-9.436, -1.816, -2.846], [-4.718, -4.54, -2.846], [-3.145, -1.816, -2.846], [-7.864, -4.54, -2.846], [-6.291, -1.816, -2.846], [-4.718, 0.908, -2.846], [-3.145, 3.632, -2.846], [-1.573, 0.908, -2.846], [-7.864, -2.724, -2.178], [-6.291, 0.0, -2.178], [-4.718, 2.724, -2.178], [-6.291, -5.448, -2.178], [-4.718, -2.724, -2.178], [-3.145, 0.0, -2.178], [-9.436, -5.448, -2.178], [0.0, 0.0, -2.178], [-7.864, -2.724, -0.286], [-6.291, 0.0, -0.286], [-4.718, 2.724, -0.286], [-6.291, -5.448, -0.286], [-4.718, -2.724, -0.286], [-3.145, 0.0, -0.286], [-9.436, -5.448, -0.286], [0.0, 0.0, -0.286], [-9.436, -1.816, 0.286], [-4.718, -4.54, 0.286], [-3.145, -1.816, 0.286], [-7.864, -4.54, 0.286], [-6.291, -1.816, 0.286], [-4.718, 0.908, 0.286], [-3.145, 3.632, 0.286], [-1.573, 0.908, 0.286], [-9.436, -1.816, 2.252], [-4.718, -4.54, 2.252], [-3.145, -1.816, 2.252], [-7.864, -4.54, 2.252], [-6.291, -1.816, 2.252], [-4.718, 0.908, 2.252], [-3.145, 3.632, 2.252], [-1.573, 0.908, 2.252], [-7.864, -2.724, 2.919], [-6.291, 0.0, 2.919], [-4.718, 2.724, 2.919], [-6.291, -5.448, 2.919], [-4.718, -2.724, 2.919], [-3.145, 0.0, 2.919], [-9.436, -5.448, 2.919], [0.0, 0.0, 2.919], [-7.863, -2.723, 4.803], [-6.287, -0.0, 4.807], [-4.715, 2.722, 4.808], [-6.29, -5.445, 4.802], [-4.712, -2.723, 4.806], [-3.145, -0.002, 4.81], [-9.44, -5.446, 4.806], [-0.001, 0.002, 4.807], [-9.437, -1.812, 5.386], [-4.715, -4.539, 5.386], [-3.138, -1.82, 5.402], [-7.867, -4.541, 5.383], [-6.289, -1.82, 5.388], [-4.717, 0.908, 5.404], [-3.15, 3.635, 5.403], [-1.575, 0.909, 5.389], [-7.875, -4.541, 7.328], [-4.71, -4.531, 7.332], [-9.437, -1.799, 7.332], [-1.581, 0.913, 7.336], [-6.291, -1.828, 7.335], [-3.123, -1.825, 7.357], [-3.155, 3.642, 7.36], [-4.716, 0.902, 7.362], [-6.289, -5.424, 8.007], [-7.878, -2.73, 8.007], [-6.3, -0.017, 8.018], [-1.583, 2.725, 8.019], [-4.708, -2.716, 8.023], [-7.864, -8.147, 8.024], [-3.14, -0.009, 8.032], [-4.703, 2.71, 8.084], [-6.278, -5.384, 9.877], [-7.903, -2.75, 9.877], [-6.324, -0.055, 9.888], [-7.859, -8.09, 9.895], [-1.6, 2.73, 9.892], [-4.693, -2.708, 9.898], [-3.142, -0.024, 9.908], [-4.684, 2.698, 9.988], [-9.398, -1.73, 10.499], [-6.324, -1.9, 10.5], [-7.893, -4.573, 10.5], [-4.683, -4.503, 10.505], [-1.604, 0.921, 10.52], [-3.106, 3.723, 10.526], [-4.748, 0.81, 10.528], [-3.108, -1.824, 10.544], [-9.106, -1.335, 12.382], [-6.538, -2.341, 12.384], [-2.816, 4.15, 12.373], [-4.973, 0.343, 12.378], [-8.036, -4.883, 12.408], [-4.465, -4.233, 12.412], [-1.694, 0.836, 12.445], [-2.97, -1.752, 12.464], [-8.524, -3.057, 13.86], [-7.129, -0.607, 13.861], [-6.255, -4.558, 13.871], [-7.685, -6.981, 13.898], [-4.828, -2.131, 13.903], [-5.77, 1.822, 13.96], [-2.017, 2.692, 13.961], [-3.408, 0.245, 13.998], [-1.234, -1.177, 14.002], [-3.893, 2.257, 15.311], [-8.962, -1.078, 15.322], [-6.695, -2.588, 15.323], [-10.352, -3.492, 15.342], [-5.3, -0.169, 15.341], [-8.078, -5.01, 15.359], [-4.43, -4.103, 15.356], [-1.609, 0.751, 15.414], [-3.031, -1.687, 15.412], [-3.466, 0.291, 16.838], [-4.32, 4.22, 16.846], [-2.061, 2.714, 16.837], [-4.871, -2.136, 16.825], [-5.726, 1.797, 16.832], [-6.255, -4.557, 16.814], [-7.133, -0.626, 16.814], [-7.637, -6.976, 16.837], [-8.524, -3.039, 16.819], [-3.894, 2.254, 18.261], [-1.621, 0.741, 18.262], [-10.355, -3.495, 18.266], [-5.299, -0.168, 18.25], [-3.022, -1.679, 18.254], [-6.697, -2.591, 18.248], [-4.42, -4.102, 18.246], [-8.089, -5.009, 18.256], [-8.96, -1.072, 18.256], [-3.462, 0.285, 19.686], [-4.332, 4.217, 19.711], [-2.061, 2.706, 19.71], [-4.858, -2.134, 19.675], [-5.731, 1.8, 19.7], [-6.251, -4.553, 19.681], [-7.127, -0.619, 19.698], [-7.65, -6.978, 19.708], [-8.524, -3.04, 19.707], [-3.902, 2.248, 21.15], [-1.631, 0.732, 21.138], [-10.36, -3.5, 21.151], [-5.299, -0.166, 21.13], [-3.035, -1.689, 21.131], [-6.682, -2.575, 21.126], [-4.413, -4.093, 21.127], [-8.087, -5.01, 21.132], [-8.955, -1.07, 21.139]]}, "structure_relaxed_in_r2scan": {"lattice_angstrom": [[-3.145, 5.448, 0.0], [-7.864, -8.172, 0.0], [-1.045, -4.322, 37.447]], "species": ["Co", "Co", "Co", "Co", "Co", "Co", "Co", "Co", "Co", "Al", "Al", "Al", "Al", "Al", "Al", "Al", "Al", "Al", "Co", "Co", "Co", "Co", "Co", "Co", "Al", "Al", "Al", "Al", "Al", "Al", "Al", "N", "N", "N", "N", "N", "N", "N", "N", "Al", "Ga", "Ga", "Ga", "Ga", "Ga", "Ga", "Ga", "N", "N", "N", "N", "N", "N", "N", "N", "Ga", "Al", "Al", "Al", "Al", "Al", "Al", "Al", "Al", "N", "N", "N", "N", "N", "N", "N", "N", "Ga", "Ga", "Ga", "Ga", "Ga", "Ga", "Ga", "Ga", "N", "N", "N", "N", "N", "N", "N", "N", "Al", "Al", "Al", "Al", "Al", "Al", "Al", "Al", "N", "N", "N", "N", "N", "N", "N", "N", "Ga", "Ga", "Ga", "Ga", "Ga", "Ga", "Ga", "Ga", "N", "N", "N", "N", "N", "N", "N", "N", "Al", "Al", "Al", "Al", "Al", "Al", "Al", "Al", "N", "N", "N", "N", "N", "N", "N", "N", "Ga", "Ga", "Ga", "Ga", "Ga", "Ga", "Ga", "Ga", "N", "N", "N", "N", "N", "N", "N", "N", "Al", "Al", "Al", "Al", "Al", "Al", "Al", "Al", "N", "N", "N", "N", "N", "N", "N", "N", "Al", "Al", "Al", "Al", "Al", "Al", "Al", "Al", "Co", "Co", "Co", "Co", "Co", "Co", "Co", "Co", "Co", "Al", "Al", "Al", "Al", "Al", "Al", "Al", "Al", "Al", "Co", "Co", "Co", "Co", "Co", "Co", "Co", "Co", "Co", "Al", "Al", "Al", "Al", "Al", "Al", "Al", "Al", "Al", "Co", "Co", "Co", "Co", "Co", "Co", "Co", "Co", "Co", "Al", "Al", "Al", "Al", "Al", "Al", "Al", "Al", "Al"], "cartesian_positions_angstrom": [[-5.187, -0.194, -14.94], [-10.308, -3.608, -14.918], [-4.301, -4.178, -14.894], [-6.607, -2.646, -14.914], [-8.026, -5.089, -14.894], [-2.918, -1.74, -14.874], [-8.87, -1.177, -14.891], [-3.82, 2.191, -14.889], [-1.552, 0.674, -14.865], [-6.166, -4.651, -13.508], [-4.751, -2.184, -13.489], [-7.578, -7.092, -13.414], [-3.426, 0.207, -13.42], [-8.518, -3.173, -13.418], [-6.929, -0.645, -13.398], [-2.016, 2.641, -13.411], [-4.229, 4.19, -13.364], [-5.612, 1.765, -13.359], [-6.575, -2.655, -12.214], [-8.838, -1.213, -12.173], [-4.408, -4.202, -12.098], [-2.974, -1.737, -12.044], [-7.953, -5.059, -12.092], [-1.603, 0.752, -12.045], [-6.312, -0.012, -10.577], [-7.84, -8.16, -10.568], [-1.672, 2.689, -10.482], [-3.21, 0.034, -10.469], [-4.733, -2.633, -10.458], [-7.94, -2.776, -10.442], [-6.263, -5.314, -10.432], [-3.149, -1.778, -9.893], [-6.327, -1.801, -9.905], [-9.446, -1.779, -9.922], [-1.598, 0.888, -9.902], [-4.688, -4.463, -9.873], [-7.931, -4.575, -9.881], [-4.753, 0.907, -9.889], [-3.167, 3.646, -9.902], [-4.718, 2.707, -10.514], [-4.726, 0.908, -7.942], [-6.295, -1.814, -7.935], [-1.573, 0.898, -7.937], [-4.692, -4.518, -7.919], [-3.149, 3.637, -7.95], [-9.432, -1.805, -7.945], [-7.881, -4.562, -7.912], [-4.718, 2.727, -7.278], [-6.279, -5.438, -7.29], [-7.867, -2.732, -7.29], [-4.714, -2.706, -7.274], [-7.856, -8.165, -7.287], [-6.29, -0.004, -7.268], [-1.586, 2.711, -7.274], [-3.146, 0.006, -7.275], [-3.135, -1.804, -7.924], [-7.865, -2.725, -5.383], [-6.29, 0.0, -5.374], [-4.718, 2.726, -5.38], [-6.288, -5.446, -5.382], [-4.717, -2.718, -5.375], [-3.146, 0.002, -5.378], [-9.441, -5.452, -5.377], [0.002, 0.002, -5.384], [-9.435, -1.814, -4.817], [-4.719, -4.537, -4.814], [-3.145, -1.814, -4.811], [-7.865, -4.542, -4.818], [-6.294, -1.817, -4.812], [-4.719, 0.91, -4.811], [-3.146, 3.634, -4.813], [-1.572, 0.906, -4.811], [-9.436, -1.816, -2.846], [-4.718, -4.54, -2.846], [-3.145, -1.816, -2.846], [-7.864, -4.54, -2.846], [-6.291, -1.816, -2.846], [-4.718, 0.908, -2.846], [-3.145, 3.632, -2.846], [-1.573, 0.908, -2.846], [-7.864, -2.724, -2.178], [-6.291, 0.0, -2.178], [-4.718, 2.724, -2.178], [-6.291, -5.448, -2.178], [-4.718, -2.724, -2.178], [-3.145, 0.0, -2.178], [-9.436, -5.448, -2.178], [0.0, 0.0, -2.178], [-7.864, -2.724, -0.286], [-6.291, 0.0, -0.286], [-4.718, 2.724, -0.286], [-6.291, -5.448, -0.286], [-4.718, -2.724, -0.286], [-3.145, 0.0, -0.286], [-9.436, -5.448, -0.286], [0.0, 0.0, -0.286], [-9.436, -1.816, 0.286], [-4.718, -4.54, 0.286], [-3.145, -1.816, 0.286], [-7.864, -4.54, 0.286], [-6.291, -1.816, 0.286], [-4.718, 0.908, 0.286], [-3.145, 3.632, 0.286], [-1.573, 0.908, 0.286], [-9.436, -1.816, 2.252], [-4.718, -4.54, 2.252], [-3.145, -1.816, 2.252], [-7.864, -4.54, 2.252], [-6.291, -1.816, 2.252], [-4.718, 0.908, 2.252], [-3.145, 3.632, 2.252], [-1.573, 0.908, 2.252], [-7.864, -2.724, 2.919], [-6.291, 0.0, 2.919], [-4.718, 2.724, 2.919], [-6.291, -5.448, 2.919], [-4.718, -2.724, 2.919], [-3.145, 0.0, 2.919], [-9.436, -5.448, 2.919], [0.0, 0.0, 2.919], [-7.866, -2.723, 4.812], [-6.289, 0.0, 4.816], [-4.717, 2.723, 4.817], [-6.292, -5.444, 4.812], [-4.714, -2.722, 4.815], [-3.147, -0.002, 4.819], [-9.443, -5.446, 4.815], [-0.004, 0.002, 4.816], [-9.439, -1.811, 5.38], [-4.717, -4.538, 5.381], [-3.14, -1.819, 5.396], [-7.87, -4.54, 5.377], [-6.291, -1.819, 5.382], [-4.719, 0.908, 5.399], [-3.152, 3.636, 5.398], [-1.577, 0.91, 5.385], [-7.878, -4.54, 7.335], [-4.71, -4.529, 7.34], [-9.438, -1.796, 7.34], [-1.583, 0.914, 7.345], [-6.293, -1.829, 7.342], [-3.124, -1.824, 7.366], [-3.157, 3.644, 7.369], [-4.718, 0.903, 7.371], [-6.29, -5.421, 7.99], [-7.88, -2.729, 7.992], [-6.301, -0.018, 8.003], [-1.585, 2.726, 8.004], [-4.708, -2.714, 8.006], [-7.864, -8.144, 8.009], [-3.142, -0.007, 8.016], [-4.704, 2.711, 8.07], [-6.281, -5.381, 9.879], [-7.908, -2.75, 9.88], [-6.33, -0.054, 9.891], [-7.863, -8.087, 9.898], [-1.604, 2.729, 9.897], [-4.697, -2.707, 9.9], [-3.146, -0.022, 9.911], [-4.691, 2.704, 9.996], [-9.401, -1.726, 10.476], [-6.328, -1.902, 10.477], [-7.898, -4.575, 10.474], [-4.686, -4.5, 10.48], [-1.609, 0.92, 10.496], [-3.111, 3.724, 10.506], [-4.752, 0.816, 10.504], [-3.115, -1.818, 10.52], [-9.109, -1.344, 12.366], [-6.532, -2.329, 12.366], [-2.818, 4.138, 12.363], [-4.961, 0.371, 12.362], [-8.033, -4.88, 12.387], [-4.47, -4.24, 12.393], [-1.689, 0.825, 12.425], [-2.99, -1.745, 12.445], [-8.519, -3.064, 13.819], [-7.125, -0.608, 13.822], [-6.254, -4.567, 13.833], [-7.683, -6.997, 13.86], [-4.83, -2.138, 13.87], [-5.777, 1.833, 13.918], [-2.007, 2.674, 13.915], [-3.401, 0.24, 13.957], [-1.241, -1.186, 13.96], [-3.892, 2.251, 15.266], [-8.962, -1.088, 15.271], [-6.693, -2.589, 15.274], [-10.354, -3.51, 15.287], [-5.297, -0.162, 15.287], [-8.075, -5.017, 15.308], [-4.43, -4.109, 15.308], [-1.609, 0.744, 15.364], [-3.032, -1.691, 15.365], [-3.464, 0.286, 16.794], [-4.319, 4.214, 16.803], [-2.058, 2.708, 16.791], [-4.871, -2.14, 16.779], [-5.728, 1.795, 16.789], [-6.255, -4.563, 16.767], [-7.131, -0.63, 16.766], [-7.636, -6.984, 16.79], [-8.524, -3.045, 16.769], [-3.892, 2.248, 18.22], [-1.62, 0.736, 18.223], [-10.353, -3.501, 18.224], [-5.298, -0.173, 18.21], [-3.021, -1.682, 18.216], [-6.696, -2.597, 18.208], [-4.419, -4.106, 18.207], [-8.087, -5.015, 18.216], [-8.958, -1.078, 18.214], [-3.462, 0.28, 19.652], [-4.328, 4.212, 19.676], [-2.059, 2.702, 19.673], [-4.858, -2.139, 19.644], [-5.73, 1.797, 19.666], [-6.25, -4.559, 19.645], [-7.127, -0.624, 19.661], [-7.647, -6.984, 19.671], [-8.524, -3.045, 19.67], [-3.897, 2.238, 21.124], [-1.631, 0.727, 21.111], [-10.355, -3.505, 21.125], [-5.298, -0.172, 21.1], [-3.033, -1.693, 21.103], [-6.681, -2.581, 21.098], [-4.412, -4.098, 21.099], [-8.081, -5.013, 21.108], [-8.953, -1.071, 21.114]]}}, {"contact_face": "(110)", "contact_strains_percent": [-1.6, -3.5], "area_angstrom2": 42.8, "formula": "Al53Co25Ga20N45", "electron_barrier_eV": 1.28, "hole_barrier_eV": 2.91, "interface_energy_J_per_m2": 1.84, "rough_electron_barrier_at_the_opposite_face_eV": 2.37, "k_mesh": [6, 4, 1], "largest_force_eV_per_angstrom": 0.108, "relaxation_settled": true, "thickest_mixed_layer_angstrom": 0.0, "contact_atoms": 53, "contact_atoms_over_3.6_angstrom_from_the_semiconductors": 40, "structure_from_the_learned_potential": {"lattice_angstrom": [[4.718, 2.724, 0.0], [-6.291, 5.448, 0.0], [-1.16, 2.042, 37.377]], "species": ["Al", "Al", "Al", "Al", "Co", "Co", "Co", "Co", "Co", "Co", "Co", "Co", "Al", "Al", "Al", "Al", "Al", "Al", "Al", "Al", "Al", "N", "N", "N", "N", "N", "Ga", "Ga", "Ga", "Ga", "Ga", "N", "N", "N", "N", "N", "Al", "Al", "Al", "Al", "Al", "N", "N", "N", "N", "N", "Ga", "Ga", "Ga", "Ga", "Ga", "N", "N", "N", "N", "N", "Al", "Al", "Al", "Al", "Al", "N", "N", "N", "N", "N", "Ga", "Ga", "Ga", "Ga", "Ga", "N", "N", "N", "N", "N", "Al", "Al", "Al", "Al", "Al", "N", "N", "N", "N", "N", "Ga", "Ga", "Ga", "Ga", "Ga", "N", "N", "N", "N", "N", "Al", "Al", "Al", "Al", "Al", "N", "N", "N", "N", "N", "Al", "Al", "Al", "Al", "Co", "Co", "Co", "Co", "Co", "Al", "Al", "Al", "Al", "Al", "Al", "Al", "Al", "Co", "Co", "Co", "Co", "Al", "Al", "Al", "Al", "Co", "Co", "Co", "Co", "Al", "Al", "Al", "Al", "Co", "Co", "Co", "Co"], "cartesian_positions_angstrom": [[-0.315, 3.464, -14.979], [-4.654, 5.498, -14.963], [-2.296, 6.86, -14.962], [2.015, 4.808, -14.963], [-0.532, 1.074, -15.022], [-2.492, 4.471, -15.022], [-0.134, 5.846, -15.011], [1.839, 2.431, -15.011], [-1.5, 2.778, -13.068], [-1.118, 7.554, -12.992], [-3.466, 6.172, -12.988], [0.847, 4.137, -12.929], [0.638, 1.747, -12.946], [-1.326, 5.148, -12.943], [-3.65, 3.795, -12.892], [3.023, 3.134, -12.888], [-1.571, 2.724, -10.613], [-1.532, 8.126, -10.537], [-3.163, 5.502, -10.533], [0.025, 5.411, -10.443], [1.558, 2.754, -10.436], [3.169, 3.62, -9.944], [-3.143, 3.656, -9.942], [-1.554, 6.33, -9.895], [1.561, 0.931, -9.891], [-0.016, 3.618, -9.864], [-3.138, 3.637, -7.949], [3.156, 3.633, -7.949], [-1.572, 6.351, -7.924], [1.57, 0.908, -7.921], [-0.009, 3.625, -7.902], [1.581, 2.728, -7.28], [0.008, 5.451, -7.281], [-1.583, 2.717, -7.279], [4.715, 2.721, -7.28], [-3.147, 5.445, -7.28], [-3.144, 5.446, -5.377], [-1.575, 2.721, -5.376], [0.004, 5.45, -5.378], [-0.0, -0.0, -5.377], [1.578, 2.724, -5.378], [-4.718, 6.355, -4.814], [-3.144, 3.631, -4.81], [-1.572, 6.355, -4.814], [3.147, 3.631, -4.81], [-0.0, 3.63, -4.816], [-4.718, 6.356, -2.846], [-3.145, 3.632, -2.846], [-1.573, 6.356, -2.846], [3.145, 3.632, -2.846], [0.0, 3.632, -2.846], [-3.145, 5.448, -2.178], [-1.573, 2.724, -2.178], [0.0, 5.448, -2.178], [0.0, 0.0, -2.178], [1.573, 2.724, -2.178], [-3.145, 5.448, -0.286], [-1.573, 2.724, -0.286], [0.0, 5.448, -0.286], [0.0, 0.0, -0.286], [1.573, 2.724, -0.286], [-4.718, 6.356, 0.286], [-3.145, 3.632, 0.286], [-1.573, 6.356, 0.286], [3.145, 3.632, 0.286], [0.0, 3.632, 0.286], [-4.718, 6.356, 2.252], [-3.145, 3.632, 2.252], [-1.573, 6.356, 2.252], [3.145, 3.632, 2.252], [0.0, 3.632, 2.252], [-3.145, 5.448, 2.919], [-1.573, 2.724, 2.919], [0.0, 5.448, 2.919], [0.0, 0.0, 2.919], [1.573, 2.724, 2.919], [-3.145, 5.448, 4.803], [-1.571, 2.727, 4.806], [0.0, 5.448, 4.803], [0.004, -0.0, 4.806], [1.574, 2.725, 4.805], [-4.714, 6.356, 5.4], [-3.149, 3.632, 5.394], [-1.574, 6.353, 5.395], [3.147, 3.632, 5.387], [0.002, 3.635, 5.4], [-3.154, 3.631, 7.34], [-1.58, 6.351, 7.34], [3.146, 3.634, 7.332], [-4.707, 6.357, 7.352], [0.005, 3.643, 7.352], [-6.288, 5.446, 8.005], [-1.575, 2.73, 8.005], [1.577, 2.728, 8.036], [-3.139, 5.432, 8.053], [-0.012, 5.465, 8.053], [-0.009, 0.028, 9.866], [-1.555, 2.706, 9.866], [1.604, 2.744, 9.914], [-0.042, 5.484, 9.932], [-3.137, 5.396, 9.932], [3.166, 3.646, 10.489], [-0.002, 3.667, 10.471], [-4.69, 6.339, 10.471], [-1.634, 6.39, 10.568], [-3.149, 3.565, 10.569], [-2.238, 7.002, 12.292], [-2.92, 2.736, 12.294], [1.347, 0.784, 12.334], [-0.227, 3.506, 12.335], [-0.989, 1.249, 12.405], [-3.61, 6.504, 14.245], [0.68, 4.521, 14.245], [-6.008, 5.161, 14.281], [-1.683, 3.115, 14.28], [-3.863, 4.173, 14.313], [-1.465, 5.468, 14.314], [0.45, 2.08, 14.389], [2.778, 3.422, 14.375], [-2.468, 7.199, 16.331], [-2.865, 2.439, 16.331], [-4.825, 5.843, 16.325], [-0.501, 3.8, 16.325], [-0.709, 1.41, 16.384], [-2.657, 4.812, 16.344], [1.653, 2.774, 16.369], [-0.309, 6.193, 16.345], [2.834, 3.454, 18.372], [-3.846, 4.138, 18.355], [0.476, 2.092, 18.37], [-1.488, 5.499, 18.356], [-1.685, 3.116, 18.359], [-3.65, 6.519, 18.355], [0.672, 4.479, 18.355], [-6.01, 5.158, 18.359], [-2.866, 2.434, 20.373], [-4.832, 5.838, 20.373], [-0.507, 3.796, 20.376], [-2.472, 7.2, 20.375], [-2.67, 4.817, 20.365], [1.656, 2.774, 20.373], [-0.308, 6.18, 20.367], [-0.703, 1.412, 20.374]]}, "structure_relaxed_in_r2scan": {"lattice_angstrom": [[4.718, 2.724, 0.0], [-6.291, 5.448, 0.0], [-1.118, 2.065, 37.378]], "species": ["Al", "Al", "Al", "Al", "Co", "Co", "Co", "Co", "Co", "Co", "Co", "Co", "Al", "Al", "Al", "Al", "Al", "Al", "Al", "Al", "Al", "N", "N", "N", "N", "N", "Ga", "Ga", "Ga", "Ga", "Ga", "N", "N", "N", "N", "N", "Al", "Al", "Al", "Al", "Al", "N", "N", "N", "N", "N", "Ga", "Ga", "Ga", "Ga", "Ga", "N", "N", "N", "N", "N", "Al", "Al", "Al", "Al", "Al", "N", "N", "N", "N", "N", "Ga", "Ga", "Ga", "Ga", "Ga", "N", "N", "N", "N", "N", "Al", "Al", "Al", "Al", "Al", "N", "N", "N", "N", "N", "Ga", "Ga", "Ga", "Ga", "Ga", "N", "N", "N", "N", "N", "Al", "Al", "Al", "Al", "Al", "N", "N", "N", "N", "N", "Al", "Al", "Al", "Al", "Co", "Co", "Co", "Co", "Co", "Al", "Al", "Al", "Al", "Al", "Al", "Al", "Al", "Co", "Co", "Co", "Co", "Al", "Al", "Al", "Al", "Co", "Co", "Co", "Co", "Al", "Al", "Al", "Al", "Co", "Co", "Co", "Co"], "cartesian_positions_angstrom": [[-0.345, 3.448, -14.968], [-4.683, 5.484, -14.955], [-2.324, 6.846, -14.956], [1.99, 4.796, -14.953], [-0.559, 1.058, -15.036], [-2.523, 4.459, -15.036], [-0.161, 5.828, -15.013], [1.808, 2.418, -15.014], [-1.526, 2.767, -13.049], [-1.141, 7.531, -12.981], [-3.497, 6.167, -12.977], [0.821, 4.122, -12.915], [0.603, 1.729, -12.963], [-1.359, 5.131, -12.96], [-3.673, 3.786, -12.918], [3.003, 3.123, -12.917], [-1.564, 2.73, -10.618], [-1.54, 8.132, -10.557], [-3.163, 5.497, -10.553], [0.028, 5.413, -10.451], [1.558, 2.763, -10.448], [3.168, 3.627, -9.931], [-3.138, 3.654, -9.93], [-1.555, 6.331, -9.895], [1.559, 0.934, -9.894], [-0.012, 3.624, -9.854], [-3.136, 3.641, -7.963], [3.158, 3.636, -7.963], [-1.568, 6.354, -7.942], [1.573, 0.912, -7.941], [-0.003, 3.63, -7.914], [1.586, 2.729, -7.269], [0.011, 5.456, -7.269], [-1.578, 2.72, -7.269], [4.721, 2.725, -7.272], [-3.143, 5.449, -7.272], [-3.143, 5.449, -5.385], [-1.574, 2.723, -5.383], [0.005, 5.452, -5.384], [0.002, 0.001, -5.385], [1.579, 2.726, -5.384], [-4.716, 6.357, -4.8], [-3.142, 3.634, -4.797], [-1.57, 6.357, -4.8], [3.149, 3.633, -4.797], [0.002, 3.633, -4.802], [-4.718, 6.356, -2.846], [-3.145, 3.632, -2.846], [-1.573, 6.356, -2.846], [3.145, 3.632, -2.846], [0.0, 3.632, -2.846], [-3.145, 5.448, -2.178], [-1.573, 2.724, -2.178], [0.0, 5.448, -2.178], [0.0, 0.0, -2.178], [1.573, 2.724, -2.178], [-3.145, 5.448, -0.286], [-1.573, 2.724, -0.286], [0.0, 5.448, -0.286], [0.0, 0.0, -0.286], [1.573, 2.724, -0.286], [-4.718, 6.356, 0.286], [-3.145, 3.632, 0.286], [-1.573, 6.356, 0.286], [3.145, 3.632, 0.286], [0.0, 3.632, 0.286], [-4.718, 6.356, 2.252], [-3.145, 3.632, 2.252], [-1.573, 6.356, 2.252], [3.145, 3.632, 2.252], [0.0, 3.632, 2.252], [-3.145, 5.448, 2.919], [-1.573, 2.724, 2.919], [0.0, 5.448, 2.919], [0.0, 0.0, 2.919], [1.573, 2.724, 2.919], [-3.15, 5.446, 4.808], [-1.575, 2.724, 4.813], [-0.005, 5.446, 4.808], [-0.002, -0.002, 4.813], [1.57, 2.723, 4.812], [-4.717, 6.354, 5.392], [-3.154, 3.63, 5.388], [-1.579, 6.351, 5.388], [3.143, 3.631, 5.386], [-0.002, 3.634, 5.392], [-3.161, 3.626, 7.346], [-1.587, 6.347, 7.346], [3.139, 3.63, 7.345], [-4.714, 6.348, 7.355], [-0.006, 3.641, 7.355], [-6.293, 5.44, 7.994], [-1.582, 2.728, 7.993], [1.564, 2.72, 8.011], [-3.145, 5.427, 8.039], [-0.019, 5.46, 8.039], [-0.023, 0.017, 9.878], [-1.571, 2.698, 9.878], [1.588, 2.734, 9.905], [-0.049, 5.479, 9.938], [-3.144, 5.392, 9.938], [3.147, 3.635, 10.418], [-0.012, 3.66, 10.451], [-4.701, 6.334, 10.451], [-1.638, 6.378, 10.556], [-3.16, 3.566, 10.556], [-2.212, 7.003, 12.289], [-2.906, 2.757, 12.29], [1.35, 0.762, 12.318], [-0.239, 3.515, 12.318], [-0.984, 1.25, 12.333], [-3.597, 6.518, 14.217], [0.699, 4.525, 14.216], [-5.993, 5.162, 14.261], [-1.673, 3.127, 14.262], [-3.849, 4.185, 14.313], [-1.448, 5.473, 14.313], [0.461, 2.084, 14.363], [2.806, 3.438, 14.347], [-2.454, 7.207, 16.313], [-2.851, 2.445, 16.314], [-4.813, 5.848, 16.311], [-0.488, 3.806, 16.311], [-0.694, 1.418, 16.346], [-2.646, 4.824, 16.316], [1.667, 2.78, 16.326], [-0.293, 6.194, 16.316], [2.848, 3.462, 18.359], [-3.834, 4.144, 18.349], [0.489, 2.1, 18.359], [-1.474, 5.506, 18.35], [-1.672, 3.124, 18.336], [-3.637, 6.526, 18.33], [0.687, 4.484, 18.331], [-5.996, 5.164, 18.336], [-2.854, 2.441, 20.368], [-4.819, 5.845, 20.368], [-0.492, 3.804, 20.37], [-2.458, 7.208, 20.37], [-2.656, 4.825, 20.356], [1.67, 2.781, 20.361], [-0.296, 6.186, 20.36], [-0.69, 1.42, 20.363]]}}], "run_times": ["structure search with the learned potential PET-MAD, 6 runs (110 to 230 atoms): 695 to 1,155 s each on 16 vCPUs (AMD EPYC).", "r²SCAN relaxation in our DFT code, 3 runs (143 to 230 atoms): 234 to 590 s each on 16 vCPUs (AMD EPYC).", "r²SCAN single point in our DFT code (202 atoms): 1,111 s on 16 vCPUs (AMD EPYC).", "r²SCAN single point in our DFT code, 2 runs (143 to 230 atoms): 170 to 486 s each on 16 vCPUs (AMD EPYC)."]}